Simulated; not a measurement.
{"formula": "Sc3ZrPt4", "space_group": "I4/mmm", "property": "plasma frequency and Fermi velocity", "method": {"name": "r²SCAN", "program": "The DFT code and BoltzTraP2 26.3.1", "known_error": "In our tests on 28 metals, its plasma frequencies missed the measured ones by 13% in the median and were mostly too high, most of all in the magnets Fe and FeSn, at 1.7 and 2.6 times the measured."}, "notes": ["BoltzTraP2 interpolated the bands from 2326 irreducible k-points. The sums over the Fermi surface are at 300 K, without spin–orbit coupling. The plasma frequency is Drude's, unscreened. All electrons are taken to have one mean free path λ, which isn't calculated. Correlations that make electrons heavier are left out."], "values": {"plasma_frequency_eV": 6.23, "rms_fermi_velocity_1e5_m_per_s": 6.16, "resistivity_times_mean_free_path_1e-16_ohm_m2": 8.15, "lowest_plasma_frequency_eV": 5.95, "highest_plasma_frequency_eV": 6.37, "resistivity_times_mean_free_path_along_best_axis_1e-16_ohm_m2": 7.94, "resistivity_times_mean_free_path_along_worst_axis_1e-16_ohm_m2": 8.62}, "structure": {"cell": {"a": 4.677, "c": 13.18}, "sites": [["Sc", "2a", 0, 0, 0], ["Sc", "4e", 0, 0, 0.2486], ["Zr", "2b", 0, 0, 0.5], ["Pt", "8g", 0, 0.5, 0.1239]], "relaxed_in": "r²SCAN", "starting_structure": "a calculated one from the Alexandria database"}, "ground_state": {"method": "r²SCAN", "program": "dft", "energy_above_hull_meV_per_atom": 72, "magnetic_order": "none"}, "notes_on_the_results": {"notes": ["The plasma frequency is 6.37 eV in the ab plane and 5.95 along c, with a root mean square of 6.23. On their own k-mesh, these sums have 0.71 states per eV and atom at the Fermi level.", "The resistivity times λ is 7.94 × 10⁻¹⁶ Ω m² in the ab plane and 8.62 along c, with a harmonic mean of 8.15."]}, "run_times": {"this_property": ["r²SCAN single point with band energies, 2 runs (8 atoms, 288 k-points): 12 s (bands at 60 k-points) and 16 s (bands at 153 k-points) on 4 vCPUs (AMD EPYC).", "r²SCAN single point with band energies, 8 runs (8 atoms, 288 k-points): from 9 s (bands at 320 k-points) to 21 s (bands at 1,163 k-points) on 16 vCPUs (AMD EPYC), summing to 1.8 min.", "BoltzTraP2, band interpolation and Boltzmann transport, 5 runs (8 atoms, 6 bands): from 6 s (338 irreducible k-points) to 37 s (2,326 irreducible k-points) on 4 vCPUs (AMD EPYC), summing to 67 s.", "Together these used 35 vCPU-minutes."]}}